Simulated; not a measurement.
{"material": "amorphous B₂Si₂O₇ on SiGe", "family": "amorphous insulators on silicon, germanium and other cubic channels", "design": {"channel": "SiGe", "host": "B", "guest": "Si", "share": 0.5, "nitrogen": 0}, "what": "one periodic stack of amorphous B₂Si₂O₇ and SiGe(001), with two interfaces", "formula": "B26Ge44O107Si70", "method": "A stack is periodic, with two abrupt interfaces on SiGe(001), and has no native oxide, interlayer, hydrogen or fixed charge. The insulator has just enough extra anions to take the electrons of the faces' cut bonds. The channel is an unstrained, ordered cell of eight atoms, and not a random alloy. The insulator was melted and quenched between the faces by the learned potential PET-MAD, with every mass set to 25 u, under restraints that keep the channel whole, its back bonds free of anions, the anions apart and the film unpolarised. Then r²SCAN relaxed it for up to about eight steps at one k-point, with the channel's inner planes held, and lined up the two sides by the potentials at their atoms. The insulator's edges are medians over 6 cells of the glass alone, which PET-MAD quenched and r²SCAN relaxed. They are from PBE0 with 1/ε∞ of exact exchange, in one snapshot of PET-MAD's zero-point and 300 K vibrations. The channel's edges are HSE06's at r²SCAN's lattice, with the valence edge raised as spin–orbit coupling raises r²SCAN's. The code is our DFT code, but for the channel's lattice and spin–orbit shift and the glass's ε∞, which are VASP's.", "check_against_measurements": {"summary": "This method failed its check, against internal photoemission from one group on 12 channels and photoemission from seven groups on silicon. Between channels, a change in the insulator's conduction edge over the channel's valence edge was 0.68 eV off (root mean square), where 0.5 was allowed and predicting no change gives 0.70. A change of insulator was 0.69 eV off for electrons, against 0.64, and 0.87 for holes, against 0.92. Without silica, both were about twice as far off as predicting no change. Against internal photoemission, the conduction edges of insulators other than silica lay 0.5 eV too low on silicon, on average, and 0.5 eV too high on germanium. Barriers for holes were 0.7 eV too high on average, and Al₂O₃'s and HfO₂'s on silicon 0.9 to 2.3 eV too high. Nine of the alloy channels weren't compared, SiGe among them. The channel's gap, which the barrier for electrons subtracts, is unchecked, as are the density, the permittivity and the bonds.", "properties": {}}, "caveats": ["The potential feels no long-range field, and it sets where the ions near the interface end up, and so the interface's dipole. Melting eight pairs again in r²SCAN moved their mean barriers by up to 0.7 eV, and the standard errors leave that out.", "A stack has a gap if r²SCAN gives it over 0.3 eV at its one k-point. The others are averaged in, and the mean is unsound if they are the majority.", "By our own rule, a cell is partly crystallised if its cations' strongest Bragg peak is over half a perfect crystal's. Glassy ones have 0.15 to 0.4 of it, and some lie between.", "The hybrid's gaps of these glasses can miss those of real films by about 2 eV either way. Silica's is 9.9 eV against a measured 8.9 (Afanas'ev and Stesmans, 2000)."], "this_stack": {"electron_barrier_ev": 4.042, "hole_barrier_ev": 5.503, "r2scan_gap_at_one_k_point_ev": 0.449}, "mean_of_all_stacks": {"electron_barrier_ev": 4.119, "hole_barrier_ev": 5.427, "percent_with_a_gap": 90.0}, "partly_crystallised": false, "strongest_bragg_peak_of_the_cations": 0.128, "mean_atom_of_the_channel_faces": {"bonds_to_insulator_anions": 2.0, "bonds_to_insulator_cations": 0.0, "bonds_along_the_face": 0.0, "share_with_under_four_bonds": 0.125}, "largest_force_left_ev_angstrom": 0.176, "quench_ps": 13.8, "structure_from_learned_potential": {"lattice_angstrom": [[11.106, 0.0, 0.0], [0.0, 11.106, 0.0], [0.0, 0.0, 33.821]], "sites_fractional": [["Si", 0.9705, 0.977, 0.4086], ["Ge", 0.2684, 0.2466, 0.4079], ["Si", 0.9858, 0.4671, 0.4125], ["Ge", 0.2633, 0.8199, 0.416], ["Si", 0.5002, 0.9987, 0.4054], ["Ge", 0.7668, 0.2744, 0.407], ["Si", 0.46, 0.469, 0.4124], ["Ge", 0.7653, 0.7747, 0.4044], ["Si", 0.1206, 0.3662, 0.3704], ["Ge", 0.3886, 0.1276, 0.3643], ["Si", 0.1145, 0.8824, 0.3672], ["Ge", 0.3651, 0.6301, 0.3758], ["Si", 0.615, 0.3845, 0.3702], ["Ge", 0.8782, 0.126, 0.3687], ["Si", 0.6265, 0.8837, 0.3648], ["Ge", 0.8887, 0.6209, 0.3721], ["Si", 0.0039, 0.2468, 0.3281], ["Ge", 0.2477, 0.004, 0.3275], ["Si", 0.0045, 0.7466, 0.3285], ["Ge", 0.2436, 0.5025, 0.3308], ["Si", 0.5095, 0.256, 0.3268], ["Ge", 0.7507, 0.0069, 0.3263], ["Si", 0.4995, 0.7467, 0.3303], ["Ge", 0.7483, 0.506, 0.33], ["Si", 0.1223, 0.125, 0.2873], ["Ge", 0.3778, 0.375, 0.2873], ["Si", 0.1223, 0.625, 0.2873], ["Ge", 0.3778, 0.875, 0.2873], ["Si", 0.6223, 0.125, 0.2873], ["Ge", 0.8778, 0.375, 0.2873], ["Si", 0.6223, 0.625, 0.2873], ["Ge", 0.8778, 0.875, 0.2873], ["Si", 0.0027, 0.0, 0.2463], ["Ge", 0.2472, 0.25, 0.2463], ["Si", 0.0027, 0.5, 0.2463], ["Ge", 0.2472, 0.75, 0.2463], ["Si", 0.5027, 0.0, 0.2463], ["Ge", 0.7472, 0.25, 0.2463], ["Si", 0.5027, 0.5, 0.2463], ["Ge", 0.7472, 0.75, 0.2463], ["Si", 0.1223, 0.375, 0.2052], ["Ge", 0.3778, 0.125, 0.2052], ["Si", 0.1223, 0.875, 0.2052], ["Ge", 0.3778, 0.625, 0.2052], ["Si", 0.6223, 0.375, 0.2052], ["Ge", 0.8778, 0.125, 0.2052], ["Si", 0.6223, 0.875, 0.2052], ["Ge", 0.8778, 0.625, 0.2052], ["Si", 0.0027, 0.25, 0.1642], ["Ge", 0.2472, 0.0, 0.1642], ["Si", 0.0027, 0.75, 0.1642], ["Ge", 0.2472, 0.5, 0.1642], ["Si", 0.5027, 0.25, 0.1642], ["Ge", 0.7472, 0.0, 0.1642], ["Si", 0.5027, 0.75, 0.1642], ["Ge", 0.7472, 0.5, 0.1642], ["Si", 0.1223, 0.125, 0.1231], ["Ge", 0.3778, 0.375, 0.1231], ["Si", 0.1223, 0.625, 0.1231], ["Ge", 0.3778, 0.875, 0.1231], ["Si", 0.6223, 0.125, 0.1231], ["Ge", 0.8778, 0.375, 0.1231], ["Si", 0.6223, 0.625, 0.1231], ["Ge", 0.8778, 0.875, 0.1231], ["Si", 0.0076, 0.998, 0.0832], ["Ge", 0.2507, 0.2414, 0.0822], ["Si", 0.0056, 0.4978, 0.0815], ["Ge", 0.2487, 0.7502, 0.0807], ["Si", 0.5036, 0.0014, 0.081], ["Ge", 0.7431, 0.2516, 0.0818], ["Si", 0.5064, 0.5025, 0.0826], ["Ge", 0.7522, 0.7435, 0.0815], ["Si", 0.1176, 0.3583, 0.0427], ["Ge", 0.3841, 0.1291, 0.038], ["Si", 0.1291, 0.8829, 0.0401], ["Ge", 0.3907, 0.6321, 0.0415], ["Si", 0.6259, 0.3849, 0.0399], ["Ge", 0.8988, 0.1446, 0.0452], ["Si", 0.6202, 0.8687, 0.0415], ["Ge", 0.8882, 0.6246, 0.0393], ["Si", 0.9931, 0.2864, 0.9879], ["Ge", 0.2364, 0.0242, 0.9948], ["Si", 0.9849, 0.7803, 0.0012], ["Ge", 0.2646, 0.4818, 0.0106], ["Si", 0.4773, 0.2911, 0.0004], ["Ge", 0.7857, 0.9806, 0.0164], ["Si", 0.5371, 0.7226, 0.9967], ["Ge", 0.764, 0.4981, 0.9963], ["O", 0.985, 0.7861, 0.6235], ["O", 0.8445, 0.4302, 0.687], ["O", 0.7343, 0.9946, 0.7756], ["Si", 0.5989, 0.7001, 0.7606], ["O", 0.0674, 0.5149, 0.4496], ["B", 0.696, 0.8634, 0.5642], ["O", 0.5517, 0.6467, 0.6614], ["O", 0.2381, 0.1426, 0.4478], ["O", 0.9749, 0.1466, 0.9683], ["B", 0.3037, 0.3863, 0.725], ["Si", 0.3097, 0.6698, 0.5774], ["O", 0.6795, 0.0984, 0.6346], ["O", 0.3869, 0.4709, 0.7353], ["B", 0.0625, 0.4738, 0.6518], ["O", 0.0474, 0.0475, 0.4424], ["B", 0.4479, 0.621, 0.6418], ["O", 0.1266, 0.5583, 0.7751], ["O", 0.0668, 0.3326, 0.5001], ["O", 0.219, 0.9252, 0.4554], ["O", 0.3733, 0.3587, 0.4262], ["O", 0.0503, 0.5556, 0.5264], ["O", 0.5507, 0.2387, 0.9627], ["O", 0.2804, 0.1298, 0.6355], ["O", 0.6407, 0.8699, 0.6617], ["O", 0.1027, 0.2303, 0.7918], ["O", 0.7777, 0.9265, 0.8471], ["O", 0.261, 0.923, 0.6714], ["O", 0.7539, 0.1198, 0.9458], ["Si", 0.4682, 0.9807, 0.5654], ["B", 0.5146, 0.2461, 0.8742], ["Si", 0.9827, 0.593, 0.7801], ["O", 0.258, 0.4678, 0.4989], ["O", 0.7394, 0.4291, 0.834], ["Si", 0.9493, 0.6508, 0.5397], ["O", 0.3916, 0.9422, 0.6042], ["Si", 0.0514, 0.3179, 0.9059], ["B", 0.2085, 0.5832, 0.8045], ["O", 0.6712, 0.7154, 0.4418], ["O", 0.051, 0.4493, 0.8855], ["O", 0.0762, 0.8999, 0.7092], ["O", 0.3294, 0.5819, 0.8], ["O", 0.712, 0.2121, 0.4513], ["Si", 0.9133, 0.9674, 0.8579], ["O", 0.8665, 0.1256, 0.5875], ["O", 0.7851, 0.6822, 0.6529], ["Si", 0.8541, 0.7282, 0.6139], ["O", 0.1675, 0.58, 0.9837], ["O", 0.8051, 0.5359, 0.947], ["O", 0.4422, 0.9053, 0.8893], ["O", 0.5715, 0.5628, 0.7778], ["O", 0.5526, 0.962, 0.831], ["O", 0.4879, 0.7826, 0.9558], ["Si", 0.5312, 0.235, 0.5445], ["O", 0.3544, 0.7136, 0.5342], ["Si", 0.6791, 0.9173, 0.8119], ["B", 0.928, 0.5027, 0.7056], ["O", 0.2787, 0.3179, 0.8193], ["Si", 0.0689, 0.0929, 0.8015], ["B", 0.2129, 0.2849, 0.7871], ["O", 0.4651, 0.7603, 0.4778], ["O", 0.6718, 0.4405, 0.9008], ["O", 0.1932, 0.0321, 0.8184], ["O", 0.7092, 0.8121, 0.5277], ["B", 0.1602, 0.1366, 0.6436], ["O", 0.9744, 0.4144, 0.6312], ["O", 0.1638, 0.6065, 0.8415], ["O", 0.8801, 0.6206, 0.5815], ["O", 0.6347, 0.6215, 0.9909], ["B", 0.2372, 0.9168, 0.817], ["O", 0.4238, 0.9137, 0.5253], ["B", 0.1706, 0.0378, 0.4491], ["B", 0.8679, 0.3839, 0.6498], ["O", 0.1963, 0.7543, 0.5903], ["O", 0.1602, 0.2417, 0.8851], ["O", 0.0457, 0.737, 0.9598], ["O", 0.0516, 0.1654, 0.5413], ["O", 0.8448, 0.6554, 0.5065], ["O", 0.5512, 0.0697, 0.4438], ["Si", 0.8916, 0.1281, 0.929], ["O", 0.2537, 0.3042, 0.75], ["O", 0.9229, 0.247, 0.9019], ["Si", 0.6216, 0.0132, 0.6683], ["O", 0.0798, 0.1875, 0.6182], ["O", 0.4771, 0.037, 0.6697], ["O", 0.1134, 0.0786, 0.6761], ["B", 0.1303, 0.6491, 0.9532], ["O", 0.2961, 0.5253, 0.5715], ["Si", 0.0124, 0.1113, 0.5838], ["Si", 0.6111, 0.1331, 0.9366], ["O", 0.1655, 0.8243, 0.8037], ["O", 0.6534, 0.2425, 0.5716], ["O", 0.6545, 0.7817, 0.7957], ["Si", 0.0706, 0.8281, 0.5867], ["B", 0.7621, 0.9975, 0.7361], ["O", 0.9601, 0.0839, 0.8332], ["B", 0.6083, 0.161, 0.4647], ["B", 0.7687, 0.5147, 0.9098], ["B", 0.7323, 0.6964, 0.5155], ["O", 0.7714, 0.8319, 0.5939], ["O", 0.0236, 0.0246, 0.7626], ["O", 0.9182, 0.0066, 0.9043], ["O", 0.5967, 0.168, 0.8908], ["B", 0.4495, 0.9222, 0.8491], ["O", 0.1753, 0.4905, 0.6367], ["O", 0.6098, 0.9479, 0.5708], ["O", 0.6818, 0.7203, 0.7218], ["O", 0.2844, 0.443, 0.8845], ["O", 0.395, 0.2252, 0.88], ["O", 0.9205, 0.5239, 0.8163], ["O", 0.8749, 0.3813, 0.4258], ["B", 0.8314, 0.5077, 0.8428], ["O", 0.174, 0.6364, 0.916], ["O", 0.8331, 0.564, 0.8789], ["O", 0.5143, 0.5349, 0.4511], ["O", 0.5544, 0.3404, 0.8526], ["O", 0.5629, 0.2009, 0.4993], ["O", 0.871, 0.8823, 0.4257], ["O", 0.2651, 0.3789, 0.6869], ["Si", 0.6623, 0.7314, 0.6743], ["O", 0.4062, 0.8893, 0.4098], ["B", 0.2762, 0.4677, 0.6587], ["B", 0.9881, 0.959, 0.7308], ["O", 0.5488, 0.008, 0.9496], ["B", 0.0479, 0.8049, 0.8142], ["O", 0.317, 0.943, 0.9568], ["O", 0.4449, 0.3555, 0.5433], ["O", 0.2139, 0.3041, 0.5512], ["B", 0.4139, 0.7974, 0.513], ["O", 0.4155, 0.689, 0.6099], ["O", 0.8791, 0.8779, 0.9899], ["O", 0.0382, 0.5213, 0.6883], ["O", 0.0105, 0.7823, 0.5453], ["O", 0.869, 0.9539, 0.7206], ["O", 0.0044, 0.8579, 0.848], ["O", 0.3712, 0.3821, 0.9854], ["O", 0.3834, 0.5238, 0.6541], ["O", 0.788, 0.3091, 0.6319], ["O", 0.0793, 0.3415, 0.9526], ["Si", 0.3092, 0.4127, 0.5414], ["Si", 0.3553, 0.007, 0.6457], ["O", 0.4518, 0.1241, 0.5613], ["O", 0.3529, 0.8929, 0.8264], ["O", 0.0677, 0.974, 0.5863], ["B", 0.1124, 0.2669, 0.5313], ["B", 0.656, 0.4043, 0.8622], ["Si", 0.4278, 0.5754, 0.7651], ["Si", 0.567, 0.6587, 0.4694], ["Si", 0.1119, 0.4702, 0.4932], ["B", 0.1529, 0.9648, 0.6861], ["O", 0.9762, 0.7365, 0.7901], ["O", 0.907, 0.5556, 0.7412], ["O", 0.6355, 0.6218, 0.5099], ["O", 0.4545, 0.7136, 0.7478], ["Si", 0.4454, 0.911, 0.9368], ["O", 0.8678, 0.3559, 0.9932], ["Si", 0.1699, 0.5351, 0.8825], ["Si", 0.2804, 0.3061, 0.8671], ["Si", 0.7472, 0.1936, 0.6058], ["O", 0.6788, 0.0451, 0.7111]]}, "structure_after_r2scan": {"lattice_angstrom": [[11.106, 0.0, 0.0], [0.0, 11.106, 0.0], [0.0, 0.0, 33.821]], "sites_fractional": [["Si", 0.9713, 0.977, 0.4083], ["Ge", 0.2691, 0.2458, 0.4076], ["Si", 0.9863, 0.4642, 0.4125], ["Ge", 0.2674, 0.8225, 0.4126], ["Si", 0.5045, 0.9958, 0.4051], ["Ge", 0.7621, 0.2768, 0.4074], ["Si", 0.4583, 0.4688, 0.4102], ["Ge", 0.7695, 0.7724, 0.4047], ["Si", 0.1201, 0.3629, 0.3705], ["Ge", 0.3895, 0.126, 0.3649], ["Si", 0.115, 0.8841, 0.3662], ["Ge", 0.3628, 0.6302, 0.3753], ["Si", 0.6142, 0.3838, 0.3694], ["Ge", 0.8737, 0.1264, 0.3701], ["Si", 0.6298, 0.8795, 0.3652], ["Ge", 0.8914, 0.6203, 0.3726], ["Si", 0.0009, 0.2451, 0.3282], ["Ge", 0.2488, 0.0046, 0.3269], ["Si", 0.0046, 0.7465, 0.328], ["Ge", 0.2421, 0.501, 0.3306], ["Si", 0.5086, 0.2546, 0.3263], ["Ge", 0.7502, 0.0057, 0.3263], ["Si", 0.499, 0.7468, 0.3301], ["Ge", 0.7494, 0.5054, 0.3297], ["Si", 0.1223, 0.125, 0.2873], ["Ge", 0.3778, 0.375, 0.2873], ["Si", 0.1223, 0.625, 0.2873], ["Ge", 0.3778, 0.875, 0.2873], ["Si", 0.6223, 0.125, 0.2873], ["Ge", 0.8778, 0.375, 0.2873], ["Si", 0.6223, 0.625, 0.2873], ["Ge", 0.8778, 0.875, 0.2873], ["Si", 0.0027, 0.0, 0.2463], ["Ge", 0.2472, 0.25, 0.2463], ["Si", 0.0027, 0.5, 0.2463], ["Ge", 0.2472, 0.75, 0.2463], ["Si", 0.5027, 0.0, 0.2463], ["Ge", 0.7472, 0.25, 0.2463], ["Si", 0.5027, 0.5, 0.2463], ["Ge", 0.7472, 0.75, 0.2463], ["Si", 0.1223, 0.375, 0.2052], ["Ge", 0.3778, 0.125, 0.2052], ["Si", 0.1223, 0.875, 0.2052], ["Ge", 0.3778, 0.625, 0.2052], ["Si", 0.6223, 0.375, 0.2052], ["Ge", 0.8778, 0.125, 0.2052], ["Si", 0.6223, 0.875, 0.2052], ["Ge", 0.8778, 0.625, 0.2052], ["Si", 0.0027, 0.25, 0.1642], ["Ge", 0.2472, 0.0, 0.1642], ["Si", 0.0027, 0.75, 0.1642], ["Ge", 0.2472, 0.5, 0.1642], ["Si", 0.5027, 0.25, 0.1642], ["Ge", 0.7472, 0.0, 0.1642], ["Si", 0.5027, 0.75, 0.1642], ["Ge", 0.7472, 0.5, 0.1642], ["Si", 0.1223, 0.125, 0.1231], ["Ge", 0.3778, 0.375, 0.1231], ["Si", 0.1223, 0.625, 0.1231], ["Ge", 0.3778, 0.875, 0.1231], ["Si", 0.6223, 0.125, 0.1231], ["Ge", 0.8778, 0.375, 0.1231], ["Si", 0.6223, 0.625, 0.1231], ["Ge", 0.8778, 0.875, 0.1231], ["Si", 0.0037, 0.0001, 0.0836], ["Ge", 0.2477, 0.2436, 0.0824], ["Si", 0.0059, 0.4974, 0.0815], ["Ge", 0.2523, 0.7475, 0.0816], ["Si", 0.5043, 0.998, 0.0815], ["Ge", 0.743, 0.2504, 0.082], ["Si", 0.5064, 0.5028, 0.0824], ["Ge", 0.7527, 0.7431, 0.0819], ["Si", 0.1179, 0.36, 0.0417], ["Ge", 0.3907, 0.1373, 0.0394], ["Si", 0.1193, 0.8734, 0.0419], ["Ge", 0.3908, 0.6315, 0.0406], ["Si", 0.6277, 0.3847, 0.0398], ["Ge", 0.8968, 0.1449, 0.0441], ["Si", 0.6203, 0.8666, 0.0412], ["Ge", 0.8864, 0.6223, 0.0392], ["Si", 0.9935, 0.282, 0.9886], ["Ge", 0.2673, 0.9886, 0.0066], ["Si", 0.9807, 0.7751, 0.0005], ["Ge", 0.2663, 0.4806, 0.0105], ["Si", 0.4815, 0.2946, 0.9995], ["Ge", 0.7892, 0.9756, 0.0189], ["Si", 0.5389, 0.7198, 0.9972], ["Ge", 0.7653, 0.4949, 0.9964], ["O", 0.0031, 0.7829, 0.6268], ["O", 0.8506, 0.4294, 0.6854], ["O", 0.7263, 0.9838, 0.7789], ["Si", 0.5928, 0.6916, 0.7617], ["O", 0.0653, 0.5075, 0.4512], ["B", 0.6923, 0.8455, 0.5746], ["O", 0.5654, 0.6419, 0.6605], ["O", 0.2423, 0.1381, 0.4471], ["O", 0.9786, 0.1425, 0.967], ["B", 0.2892, 0.3824, 0.7264], ["Si", 0.319, 0.6583, 0.5773], ["O", 0.6865, 0.0988, 0.6391], ["O", 0.3799, 0.4546, 0.7396], ["B", 0.0678, 0.4851, 0.6516], ["O", 0.0496, 0.0466, 0.442], ["B", 0.4578, 0.6162, 0.643], ["O", 0.1232, 0.5583, 0.775], ["O", 0.0639, 0.327, 0.5025], ["O", 0.2198, 0.9207, 0.4536], ["O", 0.3715, 0.3603, 0.4258], ["O", 0.0469, 0.5497, 0.528], ["O", 0.5516, 0.2369, 0.9621], ["O", 0.2795, 0.1244, 0.6393], ["O", 0.6429, 0.8679, 0.6644], ["O", 0.0857, 0.2356, 0.7962], ["O", 0.7707, 0.912, 0.8498], ["O", 0.2616, 0.9199, 0.6762], ["O", 0.7538, 0.1199, 0.944], ["Si", 0.4717, 0.9694, 0.5706], ["B", 0.5117, 0.2443, 0.8732], ["Si", 0.9791, 0.5925, 0.7794], ["O", 0.2557, 0.4601, 0.5004], ["O", 0.739, 0.4253, 0.8337], ["Si", 0.9505, 0.6455, 0.5442], ["O", 0.3893, 0.9337, 0.6086], ["Si", 0.0505, 0.3156, 0.906], ["B", 0.2039, 0.5837, 0.8048], ["O", 0.6834, 0.7103, 0.4437], ["O", 0.0492, 0.4471, 0.8856], ["O", 0.0725, 0.8949, 0.7122], ["O", 0.3249, 0.5842, 0.8005], ["O", 0.7033, 0.2278, 0.4533], ["Si", 0.906, 0.959, 0.8587], ["O", 0.8692, 0.1119, 0.5895], ["O", 0.7979, 0.6884, 0.6577], ["Si", 0.8695, 0.7302, 0.6186], ["O", 0.168, 0.5814, 0.9844], ["O", 0.8059, 0.5337, 0.9466], ["O", 0.4246, 0.9003, 0.8908], ["O", 0.5656, 0.5544, 0.7787], ["O", 0.5469, 0.9537, 0.8348], ["O", 0.49, 0.7796, 0.956], ["Si", 0.5343, 0.2212, 0.5465], ["O", 0.3668, 0.6983, 0.5343], ["Si", 0.6708, 0.9064, 0.815], ["B", 0.9279, 0.5083, 0.704], ["O", 0.2717, 0.3171, 0.8176], ["Si", 0.0555, 0.0953, 0.802], ["B", 0.1956, 0.2862, 0.7877], ["O", 0.4837, 0.7578, 0.4807], ["O", 0.6739, 0.4344, 0.9008], ["O", 0.18, 0.0345, 0.8188], ["O", 0.6696, 0.7613, 0.5462], ["B", 0.1583, 0.1294, 0.646], ["O", 0.9886, 0.4125, 0.6317], ["O", 0.1583, 0.6067, 0.8415], ["O", 0.8913, 0.6176, 0.5879], ["O", 0.634, 0.6167, 0.9905], ["B", 0.2275, 0.921, 0.8172], ["O", 0.4329, 0.901, 0.5306], ["B", 0.173, 0.0343, 0.448], ["B", 0.8796, 0.381, 0.6489], ["O", 0.2081, 0.7471, 0.5896], ["O", 0.1589, 0.24, 0.8847], ["O", 0.043, 0.7335, 0.9592], ["O", 0.0519, 0.158, 0.543], ["O", 0.8365, 0.6543, 0.5152], ["O", 0.5609, 0.0678, 0.4424], ["Si", 0.8925, 0.1258, 0.9285], ["O", 0.2255, 0.3035, 0.7492], ["O", 0.923, 0.244, 0.9011], ["Si", 0.6238, 0.0116, 0.6712], ["O", 0.0798, 0.1795, 0.6199], ["O", 0.4791, 0.035, 0.672], ["O", 0.1091, 0.0715, 0.6781], ["B", 0.1294, 0.6464, 0.9533], ["O", 0.3038, 0.5132, 0.5726], ["Si", 0.0154, 0.102, 0.5853], ["Si", 0.6111, 0.1318, 0.9357], ["O", 0.1591, 0.8264, 0.8034], ["O", 0.6568, 0.2329, 0.5737], ["O", 0.641, 0.7727, 0.798], ["Si", 0.0828, 0.8219, 0.5881], ["B", 0.7571, 0.9889, 0.7399], ["O", 0.9438, 0.074, 0.8317], ["B", 0.6102, 0.1582, 0.4656], ["B", 0.7698, 0.5104, 0.9097], ["B", 0.7183, 0.6688, 0.5248], ["O", 0.7913, 0.8368, 0.598], ["O", 0.02, 0.0377, 0.7602], ["O", 0.9171, 0.0027, 0.9043], ["O", 0.5923, 0.1656, 0.89], ["B", 0.4391, 0.9201, 0.851], ["O", 0.1821, 0.5088, 0.6382], ["O", 0.6126, 0.9374, 0.5797], ["O", 0.6801, 0.7156, 0.7243], ["O", 0.2825, 0.4417, 0.8826], ["O", 0.3915, 0.2229, 0.8775], ["O", 0.9183, 0.5216, 0.8153], ["O", 0.8731, 0.3817, 0.4257], ["B", 0.8307, 0.5044, 0.8424], ["O", 0.1743, 0.6323, 0.9163], ["O", 0.8329, 0.5607, 0.8784], ["O", 0.5141, 0.5356, 0.4483], ["O", 0.5528, 0.3399, 0.8525], ["O", 0.5666, 0.1771, 0.5025], ["O", 0.8741, 0.8808, 0.4259], ["O", 0.2559, 0.3855, 0.6876], ["Si", 0.6691, 0.73, 0.6767], ["O", 0.4153, 0.8837, 0.4134], ["B", 0.2785, 0.4762, 0.6608], ["B", 0.9835, 0.9568, 0.7326], ["O", 0.5468, 0.0068, 0.9481], ["B", 0.0427, 0.8026, 0.8144], ["O", 0.3183, 0.9375, 0.9603], ["O", 0.4463, 0.3406, 0.5432], ["O", 0.2155, 0.2945, 0.5521], ["B", 0.4288, 0.7868, 0.5157], ["O", 0.4246, 0.6775, 0.61], ["O", 0.877, 0.8743, 0.9898], ["O", 0.0347, 0.5389, 0.6863], ["O", 0.0155, 0.7756, 0.5481], ["O", 0.8635, 0.9417, 0.7251], ["O", 0.9992, 0.8516, 0.8487], ["O", 0.3728, 0.3812, 0.9843], ["O", 0.3901, 0.5256, 0.659], ["O", 0.8025, 0.3049, 0.6303], ["O", 0.0787, 0.3383, 0.9525], ["Si", 0.3117, 0.4016, 0.5417], ["Si", 0.355, 0.0022, 0.6495], ["O", 0.457, 0.1128, 0.566], ["O", 0.3443, 0.9017, 0.8264], ["O", 0.0779, 0.9677, 0.5875], ["B", 0.112, 0.2598, 0.5328], ["B", 0.6562, 0.4003, 0.8621], ["Si", 0.4223, 0.5668, 0.7657], ["Si", 0.5761, 0.6502, 0.4689], ["Si", 0.1091, 0.4639, 0.4948], ["B", 0.1506, 0.9597, 0.6895], ["O", 0.9712, 0.7354, 0.7898], ["O", 0.9046, 0.5545, 0.7404], ["O", 0.6366, 0.5926, 0.5082], ["O", 0.4504, 0.7021, 0.7465], ["Si", 0.4453, 0.9067, 0.9376], ["O", 0.8675, 0.3521, 0.9918], ["Si", 0.1673, 0.5334, 0.8822], ["Si", 0.2768, 0.3047, 0.8654], ["Si", 0.7532, 0.1864, 0.6074], ["O", 0.6771, 0.041, 0.7146]]}, "definitions": "The barrier for holes is the channel's valence edge less the insulator's, and that for electrons is the insulator's conduction edge less the channel's. By our own rule, the glass's valence edge passes over one filled level for every 20 anions, which in oxides usually puts it 0.2 to 0.7 eV under the highest, and with nitrogen can put it further. Its conduction edge passes over up to as many empty levels that are spread over fewer than ten atoms.", "run_times": ["r²SCAN and HSE06 on the channel's crystal in our DFT code (8 atoms): 40 s on 16 vCPUs (AMD EPYC).", "melt, quench and vibrations of the glass with PET-MAD, 6 runs (121 atoms): 1,122 to 1,188 s each on 4 vCPUs (Intel Xeon).", "r²SCAN relaxation of the glass in our DFT code, 6 runs (121 atoms): 136 to 361 s each on 16 vCPUs (AMD EPYC, Intel Xeon).", "levels of the glass in our DFT code, once with HSE06 and twice with dielectric-dependent PBE0, 6 runs (121 atoms): 180 to 384 s each on 16 vCPUs (AMD EPYC, Intel Xeon).", "melt and quench of the insulator on the channel with PET-MAD, 10 runs (247 atoms): 1,205 to 1,570 s each on 16 vCPUs (AMD EPYC, Intel Xeon).", "r²SCAN relaxation of the stack in our DFT code, 10 runs (247 atoms): 220 to 600 s each on 16 vCPUs (AMD EPYC, Intel Xeon)."]}